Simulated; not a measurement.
{"formula": "CaV4O10", "space_group": "Pmm2", "property": "vacancy", "of": {"defect": "Ca vacancy", "charge": 0}, "method": {"name": "r²SCAN+U (U = 1 eV on V) supercell, relaxed in a fixed cell", "program": "dft", "known_error": ""}, "notes": ["It is in an antiferromagnetic supercell of 120 atoms that repeats every 12.0 Å.", "In the compound the chemical potential of Ca is at most its element's, and wherever it is lower, the vacancy costs less by as much.", "Only the neutral defect was calculated, though in a crystal with a gap a charged one may cost less.", "The remaining notes are on the crystal's structure and ground state.", "r²SCAN+U can choose the wrong magnetic order, or give one to a crystal that really has none.", "A U can give moments to a compound with one d electron that really has none, as it does the metal SrVO₃, and VO₂, whose ions really pair.", "With a U, an order of the d orbitals can distort a crystal far more than it really does."], "caution": "Some of these results are doubtful; see the notes after them.", "values": {"formation_energy_with_its_atom_put_in_its_element_eV": 6.14, "element_as": "fcc Ca (space group Fm-3m)", "change_of_net_moment_muB": 2.0}, "structure": {"cell": {"a": 3.578, "b": 11.288, "c": 4.811}, "sites": [["Ca", "1a", 0, 0, 0], ["V", "2g", 0, 0.3491, 0.2209], ["V", "2h", 0.5, 0.1553, 0.4619], ["O", "1b", 0, 0.5, 0.3258], ["O", "1c", 0.5, 0, 0.31], ["O", "2g", 0, 0.1768, 0.3202], ["O", "2g", 0, 0.35, 0.8939], ["O", "2h", 0.5, 0.1276, 0.798], ["O", "2h", 0.5, 0.3217, 0.3333]], "relaxed_in": "r²SCAN+U (U = 1 eV on V)", "starting_structure": "a calculated one from the Alexandria database"}, "ground_state": {"method": "r²SCAN+U", "program": "dft", "energy_above_hull_meV_per_atom": 39, "magnetic_order": "antiferromagnetic"}, "notes_on_the_results": {"notes": ["Those differ slightly, which adds to the error of any difference between the runs, and can by itself fail a check.", "Relaxing moves the nearest atoms: 8 O by 0.02 to 0.31 Å outwards.", "The crystal's gap in r²SCAN+U is 0.32 eV, and the vacancy leaves no level deep in it, and no free electrons or holes.", "If Ca's charge in the crystal is +2, as was assumed, its vacancy leaves two holes. A U can hold them on single atoms, so relaxations were started with them on chosen atoms, and with none chosen. In the lowest, they go mainly to 2 V at 3.3 Å, 1 V at 3.6 Å and 1 V at 6.5 Å from the empty site. The moment within those atoms' spheres is 0.1 to 0.5 μB, against 0.0 to 0.7 in the crystal. Of the four starts, three ended in that state. The start on 1 V at 3.3 Å and 1 V at 3.6 Å ended with them on 2 V at 3.3 Å, 1 V at 3.6 Å and 1 V at 5.4 Å, 0.05 eV higher. No start put a lone hole on a single anion. Other placements may be lower.", "A learned potential (PET-OMat) gave DFT its first guess. It also pushed the atoms around this vacancy to look for other minima, and the lowest that it reached in that way led DFT to the same energy as another starting structure. Two further starting structures for DFT had a new bond between two of the vacancy's anions. One of those gave the lowest form, though those anions moved apart again. Also relaxed: the same site from its first guess, 0.04 eV higher (its largest move is O's 0.30 Å).", "The remaining notes are on the crystal's structure and ground state.", "The crystal's relaxation began in space group Amm2 with 15 atoms in the primitive cell, and didn't keep that symmetry.", "Learned potentials relaxed some other structures of this formula and put them higher, and DFT didn't calculate them, so one may still be lower."]}, "run_times": {"this_property": ["The learned potential PET-OMat, relaxations of a supercell with a vacancy (119 atoms, 1 defect position): 5.5 min on 16 vCPUs (AMD EPYC).", "r²SCAN+U relaxation in a fixed cell, 11 runs (8 k-points, spin-polarised): from 4.7 min (119 atoms, 8 steps) to 22 min (119 atoms, 18 steps) on 16 vCPUs, summing to 2.4 h.", "r²SCAN+U single point, 6 runs (spin-polarised): from 52 s (30 atoms, 32 k-points) to 8.2 min (119 atoms, 30 k-points) on 16 vCPUs, summing to 28 min.", "r²SCAN+U relaxation in a fixed cell, with its SCF unconverged, 2 runs (119 atoms, 8 k-points, spin-polarised): 38 min and 1.8 h (12 steps) on 16 vCPUs (AMD EPYC).", "r²SCAN+U relaxation in a fixed cell, 2 runs (119 atoms, 8 k-points, spin-polarised): 3.0 h (11 steps) and 3.5 h (13 steps) on 32 vCPUs.", "r²SCAN+U relaxation in a fixed cell (119 atoms, 8 k-points, spin-polarised, 14 steps): 1.7 h on 16 vCPUs (AMD EPYC).", "Together these used 320 vCPU-hours.", "Its runs, timed or not, include those on the perfect crystal, but not any shared ones behind its element's energy."]}}